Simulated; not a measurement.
{"formula": "Te2O3F2", "space_group": "P-1", "property": "Seebeck coefficient against doping and temperature", "of": {"carriers": "electrons"}, "method": {"name": "Boltzmann equation at a constant relaxation time, on HSE06's bands with spin–orbit coupling, as our own script fitted them to its levels and r²SCAN's", "program": "The DFT code and BoltzTraP2 26.3.1"}, "notes": ["BoltzTraP2 interpolated the bands from 437 k-points that symmetry leaves distinct, and misses further points near the edges by about 1 meV.", "Each mass is that of one parabolic band with as many electrons and the same conductivity or Seebeck coefficient.", "The values without an axis are for grains of all orientations side by side. In so low a symmetry the axes are the conductivity's principal ones, which are found anew at each doping and temperature.", "While one sign of carrier conducts, the coefficient depends on how the relaxation time changes with energy, and not on its length. The second set of values has scattering in proportion to the density of states, which in doped crystals missed measurements by more, nearly always falling short, and sometimes had the wrong sign.", "The highest power factor is sought among the dopings of 10¹⁷ to 10²¹ per cm³ that give the coefficient the carriers' own sign, and leave the Fermi level within 0.5 eV of the gap.", "Doping only moves the Fermi level in the static crystal's bands, which is crude at 10²¹ per cm³. Phonon drag and polarons are left out, and whether the crystal can be so doped or so heated isn't calculated.", "The remaining notes are on the crystal's structure and ground state.", "The gap in r²SCAN+rVV10 is typically 20 to 30% too narrow, by our tests."], "caution": "Some of these results are doubtful; see the notes after them.", "structure": {"cell": {"a": 5.073, "b": 6.225, "c": 6.821, "alpha": 98.32, "beta": 110.6, "gamma": 92.58}, "sites": [["Te", "2i", 0.1189, 0.4026, 0.2151], ["Te", "2i", 0.364, 0.0279, 0.7552], ["O", "2i", 0.0104, 0.8726, 0.7044], ["O", "2i", 0.14, 0.6838, 0.0665], ["O", "2i", 0.3874, 0.1504, 0.0699], ["F", "2i", 0.1762, 0.4606, 0.708], ["F", "2i", 0.3897, 0.8019, 0.5224]], "relaxed_in": "r²SCAN+rVV10", "starting_structure": "a calculated one from the Materials Project"}, "values": {"net_doping_per_cm3": [1e+18, 1e+19, 1e+20, 1e+21], "seebeck_coefficient_microvolt_per_K": {"300 K": [-561, -364, -184, -65], "600 K": [-671, -473, -280, -114], "900 K": [-724, -526, -330, -145]}, "seebeck_coefficient_with_scattering_by_density_of_states_microvolt_per_K": {"300 K": [-492, -296, -115, -30], "600 K": [-591, -394, -203, -56], "900 K": [-652, -454, -259, -87]}, "seebeck_coefficient_by_axis_microvolt_per_K": {"best conducting": {"300 K": [-567, -370, -190, -62], "600 K": [-671, -473, -279, -106], "900 K": [-719, -520, -324, -136]}, "second": {"300 K": [-550, -353, -172, -69], "600 K": [-653, -456, -263, -138], "900 K": [-728, -531, -345, -170]}, "third": {"300 K": [-564, -367, -190, -69], "600 K": [-693, -495, -304, -102], "900 K": [-731, -532, -326, -133]}}, "conductivity_over_relaxation_time_1e18_per_ohm_m_s": {"300 K": [0.029, 0.29, 2.8, 23], "600 K": [0.025, 0.25, 2.5, 21], "900 K": [0.021, 0.21, 2.1, 18]}, "conductivity_over_relaxation_time_by_axis_1e18_per_ohm_m_s": {"best conducting": {"300 K": [0.042, 0.42, 4.2, 36], "600 K": [0.037, 0.37, 3.7, 31], "900 K": [0.031, 0.31, 3.0, 26]}, "second": {"300 K": [0.028, 0.27, 2.6, 18], "600 K": [0.021, 0.21, 2.0, 17], "900 K": [0.017, 0.17, 1.6, 16]}, "third": {"300 K": [0.018, 0.18, 1.7, 16], "600 K": [0.017, 0.17, 1.7, 15], "900 K": [0.016, 0.16, 1.5, 12]}}, "fermi_level_above_the_conduction_band_bottom_eV": {"300 K": [-0.1, -0.04, 0.03, 0.17], "600 K": [-0.27, -0.15, -0.02, 0.15], "900 K": [-0.46, -0.29, -0.1, 0.12]}, "conductivity_mass_in_electron_masses": {"300 K": [0.96, 0.97, 1.0, 1.2], "600 K": [1.1, 1.1, 1.1, 1.4], "900 K": [1.3, 1.3, 1.4, 1.6]}, "seebeck_mass_in_electron_masses": {"300 K": [1.7, 1.7, 1.8, 2.2], "600 K": [2.0, 2.0, 2.0, 2.1], "900 K": [2.0, 2.0, 2.0, 1.9]}, "highest_power_factor_over_relaxation_time_1e10_W_per_m_K2_s": {"300 K": 12, "600 K": 29, "900 K": 39}, "doping_at_that_power_factor_per_cm3": {"300 K": 4e+20, "600 K": 6e+20, "900 K": 7e+20}, "seebeck_coefficient_at_that_power_factor_microvolt_per_K": {"300 K": -104, "600 K": -152, "900 K": -174}, "gap_of_these_bands_eV": 4.59}, "ground_state": {"method": "r²SCAN+rVV10", "program": "dft", "energy_above_hull_meV_per_atom": 0, "magnetic_order": "none"}, "notes_on_the_results": {"notes": ["The bands are r²SCAN's, corrected by a fit to HSE06's own levels at 44 k-points. Near the edges the fit misses a point that is left out of it by about 4 meV, on average.", "The bands have a gap of 4.59 eV, against a gap of 3.77 eV in r²SCAN with spin–orbit coupling.", "Within 0.3 eV of their bottom, the conduction bands have minima at a point near k = (0.18, −0.13, 0.43) (2 valleys) and at the zone-boundary point k = (0.5, −0.5, 0) (one valley, 0.25 eV higher). Here k is in the reciprocal axes of the conventional cell. Valleys with a barrier of under 15 meV between them count as one."], "on_the_method": {"known_error": "In our only tests with gaps over 1 eV in r²SCAN, on three oxides and TiCoSb, whose gaps reach 2.2 eV, it fell short of all 14 measured coefficients, typically by a third."}}, "run_times": {"this_property": ["r²SCAN single point (14 atoms, 48 k-points): 10 s on 4 vCPUs (AMD EPYC).", "r²SCAN single point (14 atoms, 210 k-points): 9 s on 16 vCPUs (AMD EPYC).", "r²SCAN single point with band energies (14 atoms, 48 k-points, bands at 179 k-points): 11 s on 16 vCPUs (AMD EPYC).", "r²SCAN single point with band energies, 2 runs (14 atoms, 48 k-points): 11 s (bands at 15 k-points) and 12 s (bands at 38 k-points) on 4 vCPUs (AMD EPYC).", "r²SCAN+SOC single point with band energies, 8 runs (14 atoms, 48 k-points): from 14 s (bands at 27 k-points) to 36 s (bands at 102 k-points) on 16 vCPUs, summing to 3.2 min.", "Gaussian-process model of a hybrid's correction to the bands, 3 runs: 1 to 2 s each on 4 vCPUs (AMD EPYC), summing to 5 s.", "HSE06+SOC single point with band energies, 2 runs (14 atoms, 24 k-points, light settings): 2.0 min (bands at 12 k-points) and 2.2 min (bands at 18 k-points) on 16 vCPUs (AMD EPYC).", "BoltzTraP2, band interpolation and Boltzmann transport (14 atoms, 7 bands, 437 irreducible k-points): 7 s on 4 vCPUs (AMD EPYC).", "BoltzTraP2, band interpolation and search for valleys (14 atoms, 7 bands, 437 irreducible k-points): 5 s on 4 vCPUs (AMD EPYC).", "Together these used 2.1 vCPU-hours."]}}